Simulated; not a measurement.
{"formula": "Cs3Ge2H4", "space_group": "C2/c", "property": "magnetic ground state among collinear orders", "method": {"name": "r²SCAN+rVV10", "program": "dft", "known_error": "On insulators without a U in our tests, it told rightly whether a magnet has a net moment or is an antiferromagnet in 124 of 135, missed measured ordered moments by 0.4 μB on average, and gave an order to 9 of 22 that really have none. Its competing phases and elements may have used any of our builds. Put on one zero, their energies agreed within 0.13 meV per atom in nine of ten, but about one magnetic run in fifty ended in another state."}, "notes": ["The moments are spins alone, and a site's is that within a sphere whose radius is about 0.4 of its atom's shortest bond.", "A label such as Cs2 counts that element's sites, in the structure's order."], "caution": "Some of these results are doubtful; see the notes after them.", "values": {"magnetic_order": "antiferromagnetic", "kind_of_order_is_decided_in_this_method": true, "net_moment_μB_per_formula_unit": 0.0, "site_moments_μB": {"Cs2": [0.01, -0.01]}, "list_of_orders": [{"order": "the ground state's order (spins opposed in none of the Cs2–Cs2 pairs at 4.80 Å, all at 4.94 Å and all at 4.98 Å)", "energy_meV_per_magnetic_atom": -23}, {"order": "spins opposed in all of the Cs2–Cs2 pairs at 4.94 Å", "energy_meV_per_magnetic_atom": -16.0}, {"order": "an opposed order", "energy_meV_per_magnetic_atom": -12.5}, {"order": "parallel spins", "energy_meV_per_magnetic_atom": 0}, {"order": "spins opposed in all of the Cs1–Cs2 pairs at 4.32 Å, none of the Cs2–Cs2 pairs at 4.80 Å and half of the Cs1–Cs1 pairs at 5.13 Å", "energy_meV_per_magnetic_atom": 0.5}]}, "structure": {"cell": {"a": 13.236, "b": 9.542, "c": 9.732, "beta": 106.18}, "sites": [["Cs", "4e", 0, 0.0849, 0.25], ["Cs", "8f", 0.1631, 0.4446, 0.6737], ["Ge", "8f", 0.1578, 0.1969, 0.9819], ["H", "8f", 0.0967, 0.3424, 0.9306], ["H", "8f", 0.1474, 0.1555, 0.8184]], "relaxed_in": "r²SCAN+rVV10", "starting_structure": "a calculated one from the Alexandria database"}, "ground_state": {"method": "r²SCAN+rVV10", "program": "dft", "energy_above_hull_meV_per_atom": 81}, "notes_on_the_results": {"notes": ["By their coarse meshes of k-points, the list's energies can be several meV off.", "Spins are parallel out to 4.80 Å, and opposed in all of the Cs2–Cs2 pairs at 4.94 Å and in all at 4.98 Å. Each spin is spread over several atoms or lies between them. The spin density's absolute value adds up to 0.68 μB per formula unit, and the moments within atomic spheres, without their signs, to 0.03. The state that counts as parallel spins has a net moment of 0.78 μB per formula unit.", "This is the lowest state found from 20 collinear starts. The list's distances and energies, per magnetic atom, are from rougher runs with fewer k-points, on the structure relaxed from parallel spins. With the full k-points, and relaxed only where that promised a gain, this state lies 20 meV per magnetic atom below parallel spins. Relaxing this order promised next to no gain, so its structure is the one to which the parallel start relaxed. Most of the moment lies outside the spheres of the atoms that count as magnetic, so these energies aren't couplings between those atoms' spins. The list leaves out the starts that lost their opposed spins, or that were compared only on other k-points, and some higher states. The atoms that count as magnetic here are 2/3 of the Cs."]}}